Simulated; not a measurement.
{"material": "amorphous SiO₂/largely crystalline HfO₂ with an oxide layer of 75% Mo and 25% La", "family": "dipole layers between amorphous silica and largely crystalline hafnia", "design": {"dopant": "Mo", "codopant": "La", "share": 25}, "added_cations_1e14_per_cm2": {"La": 1.81, "Mo": 5.44}, "method": "Learned potentials made this structure. NEP89 quenched the two films, and PET-MAD relaxed them, and then, with every mass set to 25 u, melted the middle of the stack at 5000 K, held it at 3200 K for 4.5 ps, cooled it to 1400 K in 9 ps and then to 100 K, and relaxed it. r²SCAN at 500 eV (PAW, Γ point, dipole correction) then relaxed it for up to 12 steps, towards 0.12 eV/Å. Atoms tagged 0 stayed where the potentials put them, and those tagged 2 moved as one body. The undoped stacks' and crystalline oxides' values were calculated beforehand in the DFT code, with the same PAW files. A threshold shift is the vacuum step of a blank, which is the same stack with a layer of HfO₂, less this stack's.", "check_against_measurements": "This method missed its check: for six elements, differences between mean shifts were 0.32 V off, where 0.25 was allowed and predicting no change gives 0.44. That supports a large change's direction, and not its size. The other quantities are unchecked. No measured shift was compared for Mo.", "limits": "There is no silicon channel, gate metal or fixed charge, and the layer was put at the interface by hand. The potentials have no explicit long-range electrostatics. PET-MAD's energies favour large dipoles more than r²SCAN's do, so it probably exaggerates differences between layers. The slab's free faces can set its gap. The melt's height is fixed by an assumed volume for each oxide, which the added thickness mostly repeats.", "note": "This is one small glass. Its step scatters from glass to glass by 0.6 to 1.2 V, depending on the layer, so only the mean of many is a prediction. A state's shares are as the DFT code divides it among the atoms, and another division would give other shares.", "zero_of_the_shifts": "The blank only adds HfO₂ to HfO₂, which should shift nothing, yet its vacuum step lies 0.26 ± 0.05 V from that of the stack with no layer, for an unknown cause. So the zero of these shifts is unsure by about that much, and those from the blank were mostly more negative than the measured ones.", "threshold_shift_of_all_cells_V": {"mean": -0.326, "standard_error": 0.084, "cells": 125, "mean_from_the_stack_with_no_layer": -0.053}, "r2SCAN": {"vacuum_step_hafnia_less_silica_eV": -1.397, "slab_gap_eV": 2.43, "highest_filled_state_shares": {"O": 0.95, "Si": 0.0, "Hf": 0.03, "Mo": 0.02, "La": 0.01}, "lowest_empty_state_shares": {"O": 0.38, "Si": 0.0, "Hf": 0.03, "Mo": 0.58, "La": 0.01}, "threshold_shift_V": -0.196, "largest_force_left_eV_per_angstrom": 0.111, "dopants": {"La": {"effective_coordination_number": 6.69, "oxygen_bond_angstrom": 2.472, "share_of_its_oxygens_on_Si": 0.0, "share_of_its_oxygens_on_Hf": 0.71}, "Mo": {"effective_coordination_number": 4.1, "oxygen_bond_angstrom": 1.803, "share_of_its_oxygens_on_Si": 0.14, "share_of_its_oxygens_on_Hf": 0.59}}, "Si_O_Si_bridges": 46, "oxygens_on_one_Si": 4, "O_O_bonds": 0}, "structure_from_the_learned_potentials": {"cell_angstrom": [10.5, 10.5, 30.0], "elements": "O O O Si O Si O Si O O O Si Si O Si O Si O O Si O O O Si Si O O O Si Si O Si O Si O Si O Si O Si O O Si O Si O O O O Si O O O O O O O O O O Si O Si O Si O O O O O Si O O O O O Hf O Hf Hf Hf Hf O O O O Hf O O Hf O O Hf O O Hf O O Hf O O O Hf O O O O Hf O Hf Hf O O O Hf O Hf O Hf O Hf O O Hf O O O O O O O O O O Hf Hf O Hf O Hf O O Hf O O O O O O O Mo Mo O O O O O O O Mo La O Mo O O O O La O Mo Mo O O", "tags": "00010110010111000001011011011100011010101001101101001010110000110101000111112111221121212222221222112111212122122211121211122221211211212212211211111111111111111111111111111", "positions_angstrom": [[5.747, 2.725, 7.448], [1.735, 3.892, 5.479], [0.318, 4.396, 7.626], [6.214, 3.116, 8.928], [6.294, 5.914, 7.308], [5.168, 3.949, 12.687], [2.205, 4.126, 9.62], [0.259, 4.372, 5.998], [9.318, 0.576, 5.218], [8.35, 5.503, 12.027], [5.131, 6.697, 5.212], [9.702, 8.806, 10.813], [0.876, 4.932, 9.106], [3.19, 1.904, 10.614], [8.843, 1.992, 5.878], [10.344, 5.91, 5.595], [7.461, 5.685, 8.41], [9.013, 8.357, 5.857], [1.593, 8.544, 7.582], [6.746, 9.053, 10.781], [6.5, 4.325, 5.257], [5.644, 8.951, 9.604], [9.801, 10.008, 11.899], [5.953, 2.95, 5.859], [1.578, 8.055, 9.092], [6.677, 7.788, 11.809], [3.918, 0.04, 8.444], [10.31, 4.892, 10.36], [9.911, 5.768, 11.699], [4.254, 8.955, 8.801], [9.634, 3.344, 5.388], [9.035, 6.769, 6.059], [1.346, 0.962, 8.25], [3.48, 3.515, 10.403], [5.912, 2.554, 12.246], [6.416, 5.857, 5.679], [0.429, 8.934, 9.783], [2.049, 9.017, 6.099], [6.686, 1.871, 9.829], [10.226, 0.905, 8.281], [7.11, 6.324, 9.837], [4.352, 7.884, 7.551], [3.193, 3.701, 6.207], [1.297, 6.48, 9.028], [7.002, 6.223, 11.473], [0.735, 9.336, 5.242], [3.043, 8.361, 9.714], [4.043, 5.936, 15.463], [9.304, 1.963, 7.447], [6.854, 1.542, 11.415], [8.743, 6.346, 7.632], [9.842, 10.011, 7.554], [0.584, 1.759, 12.093], [4.4, 3.028, 5.294], [8.242, 9.005, 10.119], [3.531, 5.275, 6.688], [5.854, 5.27, 12.059], [4.881, 3.777, 9.618], [7.236, 1.981, 5.543], [2.794, 10.474, 6.206], [9.833, 9.723, 5.954], [7.792, 6.409, 5.104], [9.756, 1.06, 11.429], [8.395, 1.786, 11.893], [3.943, 6.858, 6.314], [9.818, 1.12, 9.818], [7.516, 4.09, 8.727], [9.939, 7.364, 11.44], [2.828, 7.73, 5.501], [3.059, 2.506, 7.329], [2.815, 0.906, 7.559], [6.515, 10.459, 11.586], [10.377, 2.246, 19.233], [7.433, 10.318, 19.262], [9.31, 2.002, 16.826], [0.416, 4.828, 19.157], [0.477, 5.454, 24.466], [4.146, 2.174, 19.449], [9.176, 3.857, 19.634], [5.85, 3.809, 19.533], [2.228, 8.119, 23.361], [7.476, 5.455, 24.466], [9.271, 0.027, 20.947], [5.133, 3.938, 14.301], [7.477, 6.707, 22.882], [6.007, 2.689, 21.225], [9.226, 8.118, 23.364], [4.972, 9.6, 14.687], [7.474, 3.983, 23.078], [5.723, 2.868, 23.368], [0.475, 9.234, 23.078], [9.225, 4.307, 24.893], [7.478, 0.203, 24.472], [7.474, 1.457, 22.89], [5.481, 0.224, 21.036], [0.476, 0.202, 24.472], [5.731, 9.556, 24.893], [2.226, 4.305, 24.895], [3.103, 6.891, 16.978], [1.025, 0.42, 16.078], [7.479, 9.236, 23.074], [2.228, 7.799, 21.203], [7.501, 6.473, 20.762], [7.503, 2.357, 19.057], [5.721, 1.499, 24.844], [0.407, 7.773, 19.253], [2.224, 6.747, 24.833], [0.482, 6.381, 20.77], [5.726, 6.75, 24.835], [3.975, 5.455, 24.464], [2.204, 3.795, 19.212], [3.973, 3.982, 23.075], [9.224, 9.554, 24.896], [9.228, 1.497, 24.844], [2.17, 8.904, 19.421], [5.693, 7.788, 21.134], [0.48, 1.16, 20.815], [2.224, 1.495, 24.846], [9.25, 9.032, 19.518], [5.724, 4.309, 24.89], [7.602, 0.79, 17.469], [9.104, 2.598, 21.275], [9.242, 7.841, 21.264], [2.224, 2.865, 23.37], [0.476, 6.706, 22.88], [3.976, 6.708, 22.88], [2.229, 9.553, 24.891], [6.75, 7.342, 14.511], [9.228, 6.748, 24.838], [7.755, 7.716, 19.172], [2.14, 5.239, 20.921], [0.476, 1.455, 22.888], [2.177, 2.517, 21.023], [3.601, 7.249, 19.07], [9.224, 2.867, 23.369], [3.947, 6.241, 20.83], [3.973, 1.456, 22.888], [5.729, 8.119, 23.361], [9.24, 5.299, 21.058], [3.978, 0.202, 24.471], [3.981, 9.235, 23.077], [9.399, 10.227, 17.783], [7.472, 1.208, 20.817], [0.476, 3.982, 23.078], [1.898, 8.092, 13.69], [0.374, 5.587, 12.997], [2.295, 0.008, 21.158], [5.145, 7.835, 16.878], [7.523, 4.954, 19.197], [2.549, 8.822, 17.363], [2.343, 1.098, 12.088], [6.149, 8.57, 15.495], [9.804, 7.874, 14.512], [7.482, 9.578, 16.19], [2.299, 9.98, 11.712], [5.503, 3.916, 17.285], [1.364, 6.579, 15.959], [4.019, 4.61, 19.547], [3.684, 3.986, 11.959], [4.286, 4.194, 16.023], [5.642, 8.862, 19.008], [5.814, 5.308, 20.974], [3.861, 0.977, 20.723], [5.648, 0.606, 17.246], [3.739, 10.234, 19.255], [1.834, 2.109, 17.855], [2.914, 4.821, 17.398], [3.528, 0.392, 16.243], [3.094, 1.215, 13.631], [0.738, 7.01, 14.292], [0.27, 1.114, 17.468], [3.329, 2.756, 15.802], [0.82, 10.427, 19.146]]}, "structure_after_r2SCAN": {"cell_angstrom": [10.5, 10.5, 30.0], "elements": "O O O Si O Si O Si O O O Si Si O Si O Si O O Si O O O Si Si O O O Si Si O Si O Si O Si O Si O Si O O Si O Si O O O O Si O O O O O O O O O O Si O Si O Si O O O O O Si O O O O O Hf O Hf Hf Hf Hf O O O O Hf O O Hf O O Hf O O Hf O O Hf O O O Hf O O O O Hf O Hf Hf O O O Hf O Hf O Hf O Hf O O Hf O O O O O O O O O O Hf Hf O Hf O Hf O O Hf O O O O O O O Mo Mo O O O O O O O Mo La O Mo O O O O La O Mo Mo O O", "tags": "00010110010111000001011011011100011010101001101101001010110000110101000111112111221121212222221222112111212122122211121211122221211211212212211211111111111111111111111111111", "positions_angstrom": [[5.747, 2.725, 7.448], [1.735, 3.892, 5.479], [0.318, 4.396, 7.626], [6.214, 3.12, 8.922], [6.294, 5.914, 7.308], [5.096, 3.94, 12.614], [2.181, 4.127, 9.582], [0.259, 4.372, 5.998], [9.318, 0.576, 5.218], [8.256, 5.459, 11.971], [5.131, 6.697, 5.212], [9.661, 8.802, 10.782], [0.854, 4.937, 9.092], [3.176, 1.871, 10.481], [8.843, 1.992, 5.878], [10.344, 5.91, 5.595], [7.461, 5.685, 8.41], [9.013, 8.357, 5.857], [1.593, 8.544, 7.582], [6.726, 9.066, 10.764], [6.5, 4.325, 5.257], [5.625, 8.958, 9.596], [9.765, 9.989, 11.885], [5.953, 2.95, 5.859], [1.567, 8.053, 9.092], [6.658, 7.797, 11.784], [3.918, 0.04, 8.444], [10.252, 4.873, 10.308], [9.81, 5.74, 11.629], [4.239, 8.954, 8.795], [9.634, 3.344, 5.388], [9.035, 6.769, 6.059], [1.346, 0.962, 8.25], [3.456, 3.488, 10.327], [5.896, 2.564, 12.22], [6.416, 5.857, 5.679], [0.405, 8.921, 9.775], [2.049, 9.017, 6.099], [6.68, 1.869, 9.816], [10.226, 0.905, 8.281], [7.07, 6.342, 9.813], [4.352, 7.884, 7.551], [3.193, 3.701, 6.207], [1.274, 6.482, 9.032], [6.925, 6.224, 11.444], [0.735, 9.336, 5.242], [3.033, 8.353, 9.709], [3.44, 5.798, 15.161], [9.304, 1.963, 7.447], [6.84, 1.544, 11.4], [8.743, 6.346, 7.632], [9.842, 10.011, 7.554], [0.57, 1.75, 12.065], [4.4, 3.028, 5.294], [8.211, 9.033, 10.084], [3.531, 5.275, 6.688], [5.754, 5.272, 11.982], [4.871, 3.783, 9.587], [7.236, 1.981, 5.543], [2.794, 10.474, 6.206], [9.833, 9.723, 5.954], [7.792, 6.409, 5.104], [9.735, 1.045, 11.428], [8.377, 1.779, 11.892], [3.943, 6.858, 6.314], [9.81, 1.106, 9.817], [7.516, 4.09, 8.727], [9.842, 7.339, 11.382], [2.828, 7.73, 5.501], [3.059, 2.506, 7.329], [2.815, 0.906, 7.559], [6.49, 10.465, 11.581], [10.117, 2.188, 18.916], [6.962, 10.124, 18.906], [8.862, 1.868, 16.578], [-0.089, 4.722, 18.788], [0.019, 5.206, 24.13], [3.756, 1.935, 19.092], [8.716, 3.672, 19.301], [5.364, 3.603, 19.22], [1.77, 7.871, 23.025], [7.017, 5.207, 24.13], [8.834, -0.175, 20.566], [4.974, 3.926, 14.219], [7.019, 6.459, 22.546], [5.531, 2.447, 20.901], [8.768, 7.87, 23.028], [4.509, 9.365, 14.4], [7.016, 3.735, 22.742], [5.265, 2.62, 23.032], [0.017, 8.986, 22.742], [8.766, 4.059, 24.557], [7.019, -0.045, 24.136], [7.016, 1.209, 22.554], [5.031, -0.014, 20.706], [0.018, -0.046, 24.136], [5.272, 9.308, 24.557], [1.768, 4.057, 24.559], [2.591, 6.759, 16.729], [0.527, 0.314, 15.709], [7.02, 8.988, 22.738], [1.752, 7.571, 20.887], [7.03, 6.247, 20.425], [7.083, 2.16, 18.749], [5.263, 1.251, 24.508], [-0.053, 7.632, 18.934], [1.766, 6.499, 24.497], [-0.003, 6.192, 20.422], [5.268, 6.502, 24.499], [3.516, 5.207, 24.128], [1.656, 3.601, 18.82], [3.514, 3.734, 22.739], [8.766, 9.306, 24.56], [8.769, 1.249, 24.508], [1.703, 8.745, 19.133], [5.24, 7.558, 20.821], [0.05, 0.969, 20.479], [1.765, 1.247, 24.51], [8.764, 8.824, 19.158], [5.265, 4.061, 24.554], [7.154, 0.622, 17.127], [8.67, 2.366, 20.922], [8.77, 7.625, 20.92], [1.766, 2.617, 23.034], [0.017, 6.458, 22.544], [3.518, 6.46, 22.544], [1.77, 9.305, 24.555], [6.241, 7.069, 14.302], [8.77, 6.5, 24.502], [7.28, 7.508, 18.844], [1.617, 5.008, 20.592], [0.018, 1.207, 22.552], [1.793, 2.268, 20.694], [3.11, 7.062, 18.781], [8.766, 2.619, 23.033], [3.436, 5.987, 20.508], [3.515, 1.208, 22.552], [5.27, 7.871, 23.025], [8.774, 5.076, 20.743], [3.52, -0.046, 24.135], [3.522, 8.987, 22.741], [8.972, 10.055, 17.448], [7.016, 0.993, 20.48], [0.018, 3.734, 22.742], [1.494, 8.173, 13.862], [0.246, 5.551, 12.938], [1.846, -0.217, 20.814], [4.63, 7.656, 16.627], [7.056, 4.751, 18.888], [2.06, 8.686, 17.082], [2.324, 1.082, 11.965], [5.65, 8.343, 15.24], [9.303, 7.742, 14.298], [6.977, 9.342, 15.97], [2.201, 9.958, 11.632], [5.012, 3.823, 17.071], [0.744, 6.442, 15.914], [3.504, 4.327, 19.304], [3.616, 3.924, 11.891], [3.848, 4.104, 15.757], [5.173, 8.663, 18.759], [5.334, 5.096, 20.64], [3.425, 0.792, 20.383], [5.211, 0.581, 16.885], [3.285, 10.058, 18.904], [1.49, 1.869, 17.48], [2.419, 4.681, 17.158], [3.088, 0.294, 16.007], [3.134, 1.173, 13.47], [0.317, 6.993, 14.242], [-0.17, 0.942, 17.148], [2.892, 2.703, 15.448], [0.39, 10.292, 18.792]]}, "run_times": ["melt and quench of 2 cells with the learned potential PET-MAD, 64 runs (173 atoms): 2,351 to 5,609 s each on 4 vCPUs (AMD EPYC, Intel Xeon).", "r²SCAN relaxation, 127 runs (173 atoms): 161 to 933 s each on 16 vCPUs (AMD EPYC, Intel Xeon).", "HSE06 single point, 4 runs (173 atoms): 524 to 1,061 s each on 16 vCPUs (AMD EPYC, Intel Xeon)."]}